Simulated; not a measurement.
{"property": "capture of carriers at a defect's level", "host": "silicon", "formula": "Si", "space_group": "Fd-3m", "defect": "Ge on a site of Si next to an interstitial Si", "symbol": "Ge_Si–Si_i", "level": "(+1/0)", "method": "Every value is calculated by DFT, and not measured, in our plane-wave PAW DFT code. Each is under its method's name: the screened hybrid HSE06; DD-r²SCAN, which is r²SCAN with a share of 1/ε∞ = 0.089 of unscreened exact exchange; the middle-range hybrid HISS; or plain r²SCAN, whose gap is too narrow. The cell has 216 sites, on r²SCAN's lattice, with a shifted 2×2×2 k-mesh and smooth cutoffs centred on 300 eV (HSE06 and HISS) and 360 eV (DD-r²SCAN and r²SCAN). Each charge's start came from a search of many sites, shapes and spins in r²SCAN and HSE06, on an earlier build. HSE06 relaxed those starts. To find two states that a downhill path joins, one charge's structure is then given the other charge and relaxed. Each method relaxed both states at those spins, and followed each along the line through the minima, with closed shells kept unpolarised. Lower electronic states were searched for at both minima's structures, and not at the other points. The points take a looser SCF tolerance than the default, which moved a test's energy by under 0.2 meV. Where the carrier leaves its orbital on the defect, the difference of the two curves is extended as a straight line. Levels have Kumagai and Oba's correction (Phys. Rev. B 89, 195205), and count from that method's own band edges. Cross-sections follow Alkauskas, Yan and Van de Walle (Phys. Rev. B 90, 075202), on each method's anharmonic curves. All take HSE06's electron–phonon coupling with the bands within 26 meV of the edge, uncorrected for the cell's charge, and a point charge's Sommerfeld factor at HSE06's harmonic mean mass. That analysis is by our own code. There is no spin–orbit coupling, dispersion term, vibrational entropy or narrowing of the gap by vibrations.", "lab_check": {"result": "This kind missed most of the marks that were set before it was compared with measurements. Only its levels passed. The figures are HSE06's, mostly for Si, Ge and GaN, and no gate oxide or silicon nitride was checked.", "levels": "Passed in HSE06 and DD-r²SCAN, and missed in the other two. 55 of 57 were found, and missed by 0.13 eV on average (10% of the gap), and by up to 0.67. DD-r²SCAN's missed by 0.13, HISS's by 0.18 and r²SCAN's by 0.28. Differences within a host missed by 0.14 eV, which is 90% of their mean size, though those over 0.2 eV had the right sign in 93% of pairs. The only three in oxides (Ga₂O₃ and ZnO) were all about 0.4 eV too shallow (34 to 71% of their depth). HSE06's gaps of GaN and AlN are 8% too narrow, and the other hybrids' 5 to 16% too wide. Oxides' gaps may be further off.", "relaxation_energies": "Missed. 20 were too large by 0.17 eV on average (53% of the measured mean), as an offset and not a factor, and the other hybrids' were larger still. In GaN about 0.07 eV of that comes from how the measured ones are defined. Changes within a host were good to 28%, and those over 0.1 eV had the right sign in 96% of pairs. Ten phonon energies were 37% too low, largely as they leave out the ions beyond the cell.", "light": "Missed. All 16 energies were too low, by 0.45 eV on average (17%; DD-r²SCAN's missed by 12% and HISS's by 11%) and by up to 1.3 in ZnO, though changes over 0.2 eV within a host all had the right sign. Ten widths in GaN were within 11% on average, but their order was unreliable.", "cross_sections": "Missed badly. 30 of 44 got a value. The 16 that release under three times their relaxation energy were off by a median factor of 10, and by up to 10⁵. The other 14 were off by a median factor of about 6,000, and by up to 10¹⁰ or more, nearly all too low, as were all 7 at attractive centres.", "barriers": "Missed. The cross-sections' own had a value for only 11, which missed by 0.02 eV on average, or as much as their size. Of the 16 classical barriers on the curves, 8 were under 0.1 eV, and the rest were 0.12 to 2.3 eV. So a high barrier or a small cross-section here doesn't show that the real capture is slow."}, "known_error": "A random sample, of 69 levels of 25 defects, was repeated in HSE06 in a cell about twice as large, at one k-point. In gaps over 2 eV the levels moved by 0.3% of the gap on average, the relaxation energies by 1.5% of their mean and the barriers by 5% of theirs. In narrower gaps those were 1.3%, 7% and 27%, the last mostly in a few cases. Cross-sections typically moved under twofold, but at worst by over 10⁵ (in Ge). By the later, fuller set of those repeats, about one in nine distances between the minima, and one in seven Huang–Rhys factors, moved by 10% or more. Searching 26 crossings in all coordinates changed their barriers by about 20% of their mean, and lowered 5 by over 0.1 eV. In a small cell, VASP's HSE06 repeated 172 sums of the two relaxation energies to 0.3% of their mean in the wider gaps, and to 0.5% in the narrower. In one more it ended in another electronic state, and was 55% higher. A barrier that rests on an extended curve is rough. Searching 61 defects again, with three times the random moves, found a lower state at 7 of their 183 stable charges (4%).", "definitions": "Q is the mass-weighted distance along the straight line from the higher charge's minimum (x = 0) to the lower's (x = 1). A charge's relaxation energy is its energy at the other's structure above its own minimum. Its phonon energy is from the cell's curvature along Q about that minimum, and its Huang–Rhys factor counts the phonons in its relaxation. A barrier on the curves is the least classical energy at which the two states meet, with the carrier at its band's edge. Tunnelling or a crossing off the line can make a real activation energy far lower, and a repulsive centre's field adds to it. Marcus's is (released − λ)²/4λ, for the mean relaxation energy λ, where the two are within twofold. A capture is inverted if it releases more than the final charge's relaxation energy. Light's energies are vertical ones, between the level and that band's edge. They're given where they lie in the gap and both charges keep the carrier on the defect, and don't show that it glows. A width is at half height, for a Gaussian. It takes one vibration along the line for all those in the cell, and so is narrower than they would give wherever soft and stiff ones both take part. A cross-section is for direct capture by many phonons alone, into one final structure, and is the coefficient over √(3kT/m), with the density-of-states mass. It leaves out capture through excited or hydrogen-like states, other vibrations, Auger capture and light, so a real one can be far larger. The carrier is taken to be in its band, though many oxides trap holes by themselves. A host's atom between the sites, with an empty site beside it, has sometimes just swung aside by about 1 Å, with its bonds whole. A small v is a vacancy.", "notes_with_values_in_HSE06_unless_they_name_another_method": ["Some of these results are doubtful; see the notes after them."], "band_gap_eV": {"HSE06": 1.14, "DD-r²SCAN": 1.15, "HISS": 1.42, "r²SCAN": 0.77}, "level_above_valence_band_eV": {"HSE06": 0.29, "DD-r²SCAN": 0.33, "HISS": 0.52, "r²SCAN": 0.13}, "distance_between_the_minima_u½Å": {"HSE06": 4.48, "DD-r²SCAN": 4.75, "HISS": 4.38, "r²SCAN": 4.91}, "longest_move_of_an_atom_Å": {"HSE06": 0.59, "DD-r²SCAN": 0.62, "HISS": 0.57, "r²SCAN": 0.65}, "states": [{"charge": 1, "net_spin_μB": 1, "structure_in_HSE06": "One Ge lies between the sites, with 9 Si at 2.38 to 3.05 Å. Of the host's other atoms, these have drawn apart: Si–Si from 2.36 to 3.47 Å.", "relaxation_energy_eV": {"HSE06": 0.24, "DD-r²SCAN": 0.26, "HISS": 0.28, "r²SCAN": 0.25}, "phonon_energy_meV": {"HSE06": 10, "DD-r²SCAN": 11, "HISS": 11, "r²SCAN": 10}, "Huang_Rhys_factor": {"HSE06": 23.0, "DD-r²SCAN": 25.0, "HISS": 24.0, "r²SCAN": 24.0}}, {"charge": 0, "net_spin_μB": 0, "structure_in_HSE06": "One Si lies between the sites, with 6 Si at 2.32 to 2.91 Å and 1 Ge at 2.46 Å. One Ge lies between the sites, with 7 Si at 2.37 to 2.88 Å. A 4-fold site of Si is empty, 1.40 Å from the Si and 1.45 Å from the Ge. Those two atoms are 2.46 Å apart.", "relaxation_energy_eV": {"HSE06": 0.34, "DD-r²SCAN": 0.32, "HISS": 0.33, "r²SCAN": 0.31}, "phonon_energy_meV": {"HSE06": 15, "DD-r²SCAN": 14, "HISS": 15, "r²SCAN": 14}, "Huang_Rhys_factor": {"HSE06": 23.0, "DD-r²SCAN": 23.0, "HISS": 22.0, "r²SCAN": 23.0}}], "electron_capture": {"reaction": "Ge_Si–Si_i(+1) + e⁻ → Ge_Si–Si_i(0)", "centre": "attractive", "energy_released_eV": {"HSE06": 0.84, "DD-r²SCAN": 0.81, "HISS": 0.9, "r²SCAN": 0.65}, "barrier_rests_on_an_extended_curve_in": "HSE06, DD-r²SCAN, HISS and r²SCAN", "barrier_on_the_curves_eV": {"HSE06": 0.36, "DD-r²SCAN": 0.46, "HISS": 0.47, "r²SCAN": 0.26}, "Marcus's_barrier_eV": {"HSE06": 0.26, "DD-r²SCAN": 0.23, "HISS": 0.3, "r²SCAN": 0.12}, "emitted_light_eV": {"HSE06": 0.5, "DD-r²SCAN": 0.49, "HISS": 0.57, "r²SCAN": 0.33}, "its_width_at_0_K_eV": {"HSE06": 0.13, "DD-r²SCAN": 0.12, "HISS": 0.13, "r²SCAN": 0.11}, "absorbed_light_that_frees_the_carrier_eV": {"HSE06": 1.09, "DD-r²SCAN": 1.08, "HISS": 1.18}, "doubts_on_the_cross_section": "An attractive centre often captures much faster through its hydrogen-like states.", "direct_multiphonon_cross_section_at_300_K_cm²": {"HSE06": 3.7e-18, "DD-r²SCAN": 3.3e-19, "HISS": 1.4e-19, "r²SCAN": 1.5e-16}, "its_range_among_the_hybrids_in_decades": 1.4, "in_HSE06": {"coupling_eV_per_u½Å": 0.014, "coupling_taken_at": "Ge_Si–Si_i(0)", "Sommerfeld_factor_at_300_K": 7.4, "coefficient_at_300_K_cm³_per_s": 7.8e-11, "cross_section_cm²": {"150 K": 6.1e-21, "450 K": 7.3e-17}, "its_activation_energy_near_300_K_eV": 0.21}}, "hole_capture": {"reaction": "Ge_Si–Si_i(0) + h⁺ → Ge_Si–Si_i(+1)", "centre": "neutral", "energy_released_eV": {"HSE06": 0.29, "DD-r²SCAN": 0.33, "HISS": 0.52, "r²SCAN": 0.13}, "barrier_rests_on_an_extended_curve_in": "HSE06, DD-r²SCAN and HISS", "barrier_on_the_curves_eV": {"HSE06": 0.01, "DD-r²SCAN": 0.01, "HISS": 0.1, "r²SCAN": 0.02}, "Marcus's_barrier_eV": {"HSE06": 0.0, "DD-r²SCAN": 0.0, "HISS": 0.04, "r²SCAN": 0.02}, "emitted_light_eV": {"DD-r²SCAN": 0.07, "HISS": 0.24}, "its_width_at_0_K_eV": {"HISS": 0.12}, "absorbed_light_that_frees_the_carrier_eV": {"HSE06": 0.64, "DD-r²SCAN": 0.66, "HISS": 0.85, "r²SCAN": 0.44}, "direct_multiphonon_cross_section_at_300_K_cm²": {"HSE06": 4.1e-14, "DD-r²SCAN": 3.9e-14, "HISS": 2e-15, "r²SCAN": 1e-14}, "its_range_among_the_hybrids_in_decades": 1.3, "in_HSE06": {"coupling_eV_per_u½Å": 0.012, "coupling_taken_at": "Ge_Si–Si_i(+1)", "Sommerfeld_factor_at_300_K": 1.0, "coefficient_at_300_K_cm³_per_s": 6.4e-07, "cross_section_cm²": {"150 K": 6.5e-14, "450 K": 3e-14}, "its_activation_energy_near_300_K_eV": -0.02}}, "agreement_between_methods": {"the_level_lies": {"in the gap's lower half": "HSE06, DD-r²SCAN, HISS and r²SCAN"}, "the_lower_barrier_on_the_curves_is": {"the hole's": "HSE06, DD-r²SCAN, HISS and r²SCAN"}, "the_electron's_capture_is": {"inverted": "HSE06, DD-r²SCAN, HISS and r²SCAN"}, "the_hole's_capture_is": {"inverted": "HSE06, DD-r²SCAN and HISS", "not inverted": "r²SCAN"}, "range_of_λ_among_the_hybrids_as_percent_of_its_mean": 3}, "atoms_in_HSE06": {"orbital_that_takes_the_carrier": "By Löwdin's projections at x = 0.4 and one k-point, which can make like atoms differ, it has 38% on Si1 (mostly p), 7% on Si2 (mostly p) and 6% on Ge1 (mostly p), and 8% on the half of the atoms that is furthest from the defect.", "bonds_and_near_distances_that_change_most_Å_from_+1_to_0": ["Si3–Ge1 2.657 → 2.858", "Si5–Ge1 2.712 → 2.553", "Si4–Ge1 2.711 → 2.554", "Si7–Ge1 2.736 → 2.881", "Si6–Ge1 2.736 → 2.881", "Si1–Ge1 2.385 → 2.463"], "columns": "atom | place at x = 0, in Å from the defect's middle | move to x = 1, in Å | moments at x = 0 and 1, in μB", "nearest_atoms": ["Ge1 | 0.00 0.00 0.00 | -0.23 0.12 -0.23 | 0.07 0.00", "Si1 | -1.65 0.49 -1.65 | -0.32 -0.39 -0.32 | 0.29 0.00", "Si2 | 0.42 2.35 0.42 | -0.03 -0.02 -0.03 | 0.09 0.00", "Si3 | 1.77 0.91 1.76 | -0.04 -0.01 -0.04 | 0.04 0.00", "Si4 | -2.63 -0.62 0.24 | 0.03 -0.01 0.07 | 0.03 0.00", "Si5 | 0.25 -0.62 -2.63 | 0.07 -0.01 0.03 | 0.03 0.00", "Si6 | 1.62 -1.90 -1.11 | 0.01 0.00 0.02 | 0.01 0.00", "Si7 | -1.11 -1.90 1.62 | 0.02 0.00 0.01 | 0.01 0.00", "Si8 | 0.27 -0.51 3.00 | 0.01 0.00 -0.02 | 0.01 0.00", "Si9 | 3.00 -0.51 0.27 | -0.02 0.00 0.01 | 0.01 0.00", "Si10 | -2.62 2.33 -2.62 | 0.04 -0.07 0.04 | 0.04 0.00"]}, "curves_in_HSE06": {"columns": "x | Q in u½Å | the cell's energy in eV above its own minimum, of Ge_Si–Si_i(+1) | of Ge_Si–Si_i(0). Brackets mark a point that the curve leaves out, as one charge's electrons are changing their state there or before it, and a dash one that wasn't obtained.", "points": ["-2.02 | -9.06 | 2.001 | –", "-1.52 | -6.79 | 0.958 | –", "-1.01 | -4.53 | 0.385 | (1.183)", "-0.51 | -2.26 | 0.081 | 0.695", "0.00 | 0.00 | 0.000 | 0.344", "0.20 | 0.90 | 0.010 | 0.238", "0.40 | 1.79 | 0.038 | 0.147", "0.60 | 2.69 | 0.085 | 0.072", "0.80 | 3.59 | 0.153 | 0.020", "1.00 | 4.48 | 0.245 | 0.000", "1.51 | 6.75 | (0.274) | 0.168", "1.93 | 8.67 | – | 0.623", "2.37 | 10.62 | – | 1.384", "2.88 | 12.89 | – | (2.479)"]}, "host_crystal": {"primitive_cell_Å": ["0.0000 2.7221 -2.7221", "-2.7221 -2.7221 0.0000", "0.0000 2.7221 2.7221"], "supercell_matrix": [[-3, -6, -3], [-3, 0, 3], [-3, 0, -3]], "nearest_image_Å": 16.3, "means_over_directions_in_HSE06": {"optical_permittivity": 11.22, "static_permittivity": 11.2}, "masses_of_one_band_and_valley_in_HSE06": {"electron": {"density_of_states": 0.32, "harmonic_mean": 0.26}, "hole": {"density_of_states": 0.57, "harmonic_mean": 0.22}}}, "notes_on_the_results": {"notes_with_values_in_HSE06_unless_they_name_another_method": ["This Ge_Si–Si_i(+1) lies 0.22 eV above the lowest that was found at that charge, and so is metastable. The level between the two charges' lowest states is at 0.52 eV from the valence band's edge.", "In Ge_Si–Si_i(+1), Ge has left its site.", "Ge_Si–Si_i(+1) is never the lowest charge (a negative U), by at least 0.10 eV: +2 and 0 are equal at 0.61 eV from the valence band's edge.", "In Ge_Si–Si_i(0), Ge has left its site.", "In DD-r²SCAN and r²SCAN an atom moves by over 0.6 Å, so one straight vibration describes the change only roughly."]}, "run_times": ["HSE06 relaxation and search for lower electronic states in our DFT code, 4 runs (217 atoms): 27 to 43 s each on one H100.", "HSE06 in our DFT code: both charges' relaxations, the points of both curves, and the searches for lower electronic states (217 atoms): 361 s on one H100.", "HSE06 relaxation of the perfect supercell, and band edges in the primitive cell, in our DFT code (216 atoms): 23 s on one H200.", "HSE06 electron–phonon couplings with the band edges in our DFT code (217 atoms): 220 s on one H100.", "DD-r²SCAN in our DFT code: both charges' relaxations, the points of both curves, and the searches for lower electronic states (217 atoms): 499 s on one H100.", "DD-r²SCAN relaxation of the perfect supercell, and band edges in the primitive cell, in our DFT code (216 atoms): 19 s on one H200.", "HISS in our DFT code: both charges' relaxations, the points of both curves, and the searches for lower electronic states (217 atoms): 290 s on one H100.", "HISS relaxation of the perfect supercell, and band edges in the primitive cell, in our DFT code (216 atoms): 29 s on one H100.", "r²SCAN in our DFT code: both charges' relaxations, the points of both curves, and the searches for lower electronic states (217 atoms): 3,191 s on 32 vCPUs (AMD EPYC 9755).", "r²SCAN relaxation of the perfect supercell, and band edges in the primitive cell, in our DFT code (216 atoms): 34 s on 32 vCPUs (AMD EPYC)."]}